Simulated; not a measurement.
{"material": "amorphous Nb₆₃Ti₃₇ oxide", "family": "optical oxide films and glasses", "design": {"base": "Ti", "second": "Nb", "second_percent": 63, "third": null, "third_percent": 0, "fourth": null, "fourth_percent": 0}, "nominal_atomic_percent": {"Nb": 19.0, "O": 69.83, "Ti": 11.16}, "method": "One cell of this glass, which learned potentials quenched from the melt and DFT then relaxed. One cell's values scatter about the glass's. Springs kept the hot anions from pairing. So fast a quench leaves more disorder than a real glass has, and the composition may really crystallise or unmix. VASP then calculated the cells in r²SCAN+rVV10 at one k-point, without spin. A learned potential proposes how the ions follow a strain or a field, and directions in which it slides are pinned. That can leave one cell's modulus a fifth too high. The moduli are Voigt's averages, an upper bound. Neighbours are counted within 1.32 times the cation's usual distance to its three nearest anions, and their means are over the cations. The mean bond length averages each kind of bond's median. The formation energy is from the elements' crystals and molecules, with no correction. The electrons' responses are plain r²SCAN's. The spectrum is of independent electrons on a finer mesh, with the empty bands raised by HSE06's shift. Tauc's line is fitted where α is 30,000 to 200,000 per cm, and no gap is given where it ends well below the cells' lowest transitions. The index is at 633 nm, from ε∞ in a finite field, with that spectrum's dispersion.", "check_against_measurements": {"summary": "Against measurements on dense films and bulk glasses of oxides and oxynitrides, this method's mean error, and its root-mean-square error in a change, were: density 1% low and 5% (45 cases); Young's modulus 18% low and 21% (29 cases); index 1% high and 3% (34 cases); dielectric constant κ 3% low and 37% (76 cases); Tauc gap 13% low and 23% (31 cases, and 1 with no value). Over amorphous materials of all sorts, they were 1% high and 2% for 50 bond lengths, and 1% high and 13% for 53 coordination numbers. No formation energy or thermal conductivity was compared.", "properties": {"density": {"bar": "met", "least_change_taken_as_resolved": "12%"}, "Young's modulus": {"bar": "missed, with an error in a change of 21% (23% among films), against a bar of 11% and 64% for predicting no change", "least_change_taken_as_resolved": "26%"}, "refractive index": {"bar": "missed, with an error in a change of 4.1% among films, against a bar of 3.5% and 19% for predicting no change", "least_change_taken_as_resolved": "7%"}, "dielectric constant κ": {"bar": "missed, with an error in a change of 37% (45% among films), against a bar of 15% and 90% for predicting no change", "least_change_taken_as_resolved": "57%"}, "Tauc gap": {"bar": "missed, with an error in a change of 23%, against a bar of 9% and 39% for predicting no change", "least_change_taken_as_resolved": "26%"}, "mean bond length": {"bar": "missed, with an error in a change of 2.7% among films, against a bar of 2% and 22% for predicting no change", "least_change_taken_as_resolved": "4%"}, "mean coordination number": {"bar": "missed, with an error in a change of 13% (15% among films), against a bar of 10% and 69% for predicting no change", "least_change_taken_as_resolved": "17%"}}}, "atoms_in_the_cell": {"Nb": 18, "O": 67, "Ti": 11}, "density_g_per_cm3": 4.249, "youngs_modulus_gpa": 90.102, "mean_coordination": 5.483, "mean_bond_length_angstrom": 1.94, "formation_energy_ev_per_atom": -3.002, "static_dielectric_constant": 29.733, "refractive_index": 2.287, "tauc_gap_ev": 4.096, "bulk_modulus_gpa": 74.115, "shear_modulus_gpa": 34.724, "electronic_dielectric_constant": 4.935, "hse06_gap_between_levels_at_gamma_ev": 4.12, "failures": [], "structure_from_the_learned_potential": {"cubic_cell_side_angstrom": 10.856, "positions_angstrom": {"Nb": [[5.338, 9.24, 4.081], [9.638, 4.113, 8.593], [0.99, 7.159, 9.349], [0.37, 4.549, 5.505], [1.124, 1.288, 7.0], [8.573, 7.094, 4.979], [1.908, 9.46, 3.661], [6.407, 2.817, 5.041], [8.685, 9.89, 2.755], [10.193, 1.897, 0.483], [6.834, 6.8, 8.236], [8.587, 9.648, 9.907], [8.669, 1.159, 7.232], [5.916, 5.57, 3.165], [3.579, 5.205, 7.731], [3.778, 1.666, 9.181], [5.783, 10.515, 0.637], [10.576, 9.321, 6.605]], "O": [[1.235, 7.797, 2.589], [10.648, 5.611, 9.09], [5.009, 3.907, 1.98], [3.034, 3.25, 3.811], [0.564, 8.968, 4.97], [5.336, 9.46, 5.92], [10.078, 5.465, 2.171], [9.177, 0.714, 3.522], [1.61, 8.777, 10.12], [4.022, 0.058, 10.652], [6.2, 1.345, 1.222], [1.294, 10.309, 7.242], [5.122, 1.57, 4.699], [4.053, 6.106, 2.91], [10.44, 9.788, 2.082], [6.539, 10.033, 9.768], [3.149, 1.429, 2.297], [8.867, 8.748, 6.012], [4.16, 0.047, 8.115], [2.17, 9.862, 1.727], [5.471, 4.509, 4.586], [7.352, 6.679, 6.504], [3.134, 8.097, 4.433], [1.995, 4.568, 1.532], [1.687, 4.842, 6.734], [6.153, 3.503, 6.818], [0.235, 2.13, 2.214], [0.717, 6.816, 0.425], [7.249, 3.087, 3.369], [9.009, 0.672, 10.609], [3.918, 5.983, 6.069], [10.179, 6.341, 5.217], [6.027, 7.444, 3.901], [5.532, 8.125, 8.19], [9.936, 3.612, 4.024], [6.437, 3.78, 10.514], [3.631, 10.375, 3.988], [5.575, 2.041, 9.053], [1.928, 1.66, 8.624], [8.672, 3.031, 1.345], [8.006, 7.873, 9.209], [7.847, 5.544, 4.082], [9.983, 8.766, 10.665], [7.949, 5.055, 8.774], [8.082, 2.056, 5.725], [9.8, 4.451, 6.768], [9.376, 10.235, 8.289], [7.741, 9.766, 1.119], [8.783, 8.124, 3.391], [7.155, 5.161, 1.778], [0.87, 0.768, 0.108], [1.462, 5.555, 4.066], [10.362, 2.193, 7.843], [5.136, 9.42, 1.943], [2.615, 6.341, 8.896], [7.056, 0.192, 7.362], [0.203, 7.91, 7.798], [0.641, 2.631, 5.472], [3.208, 2.406, 0.044], [5.378, 5.426, 8.519], [6.925, 10.102, 3.788], [10.153, 0.42, 6.095], [3.621, 3.456, 8.177], [2.797, 1.548, 6.096], [1.337, 0.489, 4.074], [10.474, 3.279, 10.19], [8.115, 2.607, 8.485]], "Ti": [[2.53, 0.632, 0.809], [6.508, 3.591, 8.614], [8.782, 4.317, 2.778], [10.637, 1.724, 3.891], [3.131, 6.292, 4.426], [3.276, 3.338, 1.959], [0.925, 5.913, 2.094], [0.731, 8.726, 0.943], [5.595, 9.96, 7.704], [6.679, 3.21, 1.244], [3.238, 1.496, 4.355]]}}, "structure_relaxed_by_dft": {"cubic_cell_side_angstrom": 10.853, "positions_angstrom": {"Nb": [[5.407, 9.271, 4.08], [9.689, 4.102, 8.606], [1.036, 7.166, 9.286], [0.34, 4.559, 5.365], [1.142, 1.26, 6.973], [8.523, 7.102, 4.975], [1.792, 9.375, 3.671], [6.411, 2.715, 5.025], [8.719, 9.868, 2.743], [10.17, 1.918, 0.54], [6.858, 6.805, 8.259], [8.589, 9.674, 9.909], [8.677, 1.191, 7.246], [5.804, 5.538, 3.274], [3.65, 5.241, 7.648], [3.768, 1.703, 9.158], [5.769, 10.544, 0.625], [10.495, 9.335, 6.614]], "O": [[1.249, 7.745, 2.549], [10.74, 5.577, 9.105], [4.955, 3.926, 1.991], [2.975, 3.157, 3.785], [0.35, 9.032, 4.905], [5.361, 9.456, 5.925], [10.042, 5.457, 2.098], [9.218, 0.74, 3.428], [1.627, 8.789, 10.068], [4.033, 0.048, 10.626], [6.173, 1.371, 1.219], [1.291, 10.269, 7.177], [5.125, 1.452, 4.639], [3.945, 6.066, 3.193], [10.531, 9.717, 2.196], [6.563, 10.058, 9.769], [3.199, 1.343, 2.285], [8.78, 8.754, 6.021], [4.186, 0.077, 8.111], [2.198, 9.804, 1.717], [5.425, 4.391, 4.633], [7.318, 6.688, 6.516], [2.708, 7.96, 4.695], [2.035, 4.572, 1.459], [1.951, 5.077, 6.33], [6.194, 3.447, 6.809], [0.277, 2.236, 2.247], [0.731, 6.837, 0.363], [7.222, 3.058, 3.377], [9.009, 0.707, 10.597], [4.22, 6.124, 6.111], [10.142, 6.353, 5.182], [6.005, 7.473, 3.906], [5.556, 8.133, 8.236], [9.911, 3.67, 4.048], [6.512, 3.796, 10.519], [3.563, 10.192, 4.01], [5.562, 2.097, 9.072], [1.916, 1.61, 8.625], [8.651, 3.068, 1.383], [8.046, 7.903, 9.214], [7.774, 5.52, 4.141], [9.994, 8.846, 10.711], [8.002, 5.069, 8.742], [8.132, 2.066, 5.711], [9.973, 4.509, 6.808], [9.385, 10.264, 8.274], [7.764, 9.792, 1.124], [8.722, 8.086, 3.359], [7.085, 5.169, 1.855], [0.836, 0.756, 0.196], [1.337, 5.473, 3.898], [10.389, 2.214, 7.837], [5.173, 9.467, 1.974], [2.666, 6.377, 8.793], [7.053, 0.22, 7.365], [0.164, 7.901, 7.774], [0.678, 2.659, 5.474], [3.202, 2.389, 0.045], [5.423, 5.405, 8.545], [7.002, 10.132, 3.816], [10.153, 0.451, 6.082], [3.582, 3.473, 8.104], [2.812, 1.499, 6.08], [1.321, 0.485, 4.058], [10.49, 3.26, 10.218], [8.144, 2.619, 8.497]], "Ti": [[2.534, 0.564, 0.81], [6.514, 3.624, 8.605], [8.727, 4.409, 2.769], [10.66, 1.743, 3.893], [2.954, 6.2, 4.715], [3.246, 3.291, 1.936], [0.928, 5.885, 2.03], [0.76, 8.714, 0.909], [5.608, 9.962, 7.711], [6.658, 3.23, 1.266], [3.231, 1.402, 4.319]]}}, "run_times": ["melt and quench on the learned potential PET-MAD-S 1.6, 6 runs (96 to 103 atoms): 3,905 to 5,103 s each on 4 vCPUs (Intel Xeon).", "r²SCAN+rVV10 relaxation in VASP, 6 runs (96 to 103 atoms): 525 to 2,085 s each on 16 vCPUs (AMD EPYC, Intel Xeon).", "r²SCAN response to a field in VASP, 4 runs (96 to 103 atoms): 1,938 to 4,018 s each on 16 vCPUs (AMD EPYC, Intel Xeon).", "r²SCAN+rVV10 force constants in VASP, 4 runs (96 to 103 atoms): 627 to 837 s each on 16 vCPUs (AMD EPYC, Intel Xeon).", "r²SCAN+rVV10 elastic constants in VASP, 5 runs (96 to 103 atoms): 977 to 2,019 s each on 16 vCPUs (AMD EPYC, Intel Xeon).", "HSE06 levels in VASP, 4 runs (96 to 103 atoms): 210 to 528 s each on 16 vCPUs (AMD EPYC, Intel Xeon).", "r²SCAN optical spectrum in VASP, 4 runs (96 to 103 atoms): 498 to 1,816 s each on 16 vCPUs (AMD EPYC).", "r²SCAN response to a field in VASP (again, by damped steps, as the Born charges had missed their sum rule) (103 atoms): 5,312 s on 16 vCPUs (AMD EPYC).", "r²SCAN response to a field in VASP (again, by damped steps, as the Born charges had missed their sum rule), with no result: 7,841 s on 16 vCPUs (AMD EPYC).", "r²SCAN+rVV10 elastic constants in VASP, with no result: 1,165 s on 16 vCPUs (AMD EPYC)."]}